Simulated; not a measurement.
{"formula": "Rb3Ag2PbCl9", "space_group": "P-3m1", "property": "band gap", "method": {"name": "HSE06, without phonons or spin–orbit coupling, but for the values that name the coupling", "program": "dft", "known_error": "In our tests HSE06 closed several narrow gaps, of up to 0.3 eV, and an optical one of 0.75 eV. A zero can also be false where the real crystal has a lower symmetry."}, "notes": ["The calculation keeps the crystal's symmetry, so it could miss a gap that needs orbitals or charges to order, or atoms to pair."], "caution": "The crystal's structure or ground state is in some doubt; see the notes after the results.", "structure": {"cell": {"a": 7.334, "c": 9.075}, "sites": [["Rb", "1a", 0, 0, 0], ["Rb", "2d", "1/3", "2/3", 0.3082], ["Ag", "2d", "1/3", "2/3", 0.8427], ["Pb", "1b", 0, 0, 0.5], ["Cl", "3e", 0.5, 0, 0], ["Cl", "6i", 0.1711, 0.8289, 0.6714]], "relaxed_in": "r²SCAN+rVV10", "starting_structure": "a calculated one from the Alexandria database"}, "values": {"band_gap_eV": 0.0, "band_gap_with_spin_orbit_eV": 0.0}, "ground_state": {"method": "r²SCAN+rVV10", "program": "dft", "energy_above_hull_meV_per_atom": 37, "band_gap_eV": 0.0, "band_gap_with_spin_orbit_eV": 0.0, "magnetic_order": "none"}, "notes_on_the_results": {"notes": ["When HSE06 is made self-consistent with spin–orbit coupling, there is still no gap.", "The remaining notes are on the crystal's structure and ground state.", "The ground state's Fermi level lies about 1.0 eV below a gap of about 2.6 eV, with 2 holes between them for every 15 atoms.", "In our runs, under 1% of the halogen-rich crystals that began from a measured structure were metals without moments. So the real crystal may distort, split its valences or take moments, and have a gap, though HSE06 seldom opened one in such a metal's own structure."]}, "run_times": {"this_property": ["HSE06 single point with band energies (15 atoms, 36 k-points, bands at 6 k-points): 33 s on 16 vCPUs (AMD EPYC).", "HSE06 single point (15 atoms, 36 k-points): 26 s on 16 vCPUs (Intel Xeon).", "r²SCAN+SOC single point with band energies (15 atoms, 100 k-points, with a search for the band edges over many further k-points): 21 s on 16 vCPUs (AMD EPYC).", "HSE06+SOC single point with band energies (15 atoms, 36 k-points, bands at 2 k-points): 2.0 min on 32 vCPUs (AMD EPYC).", "r²SCAN single point (15 atoms, 18 k-points): 12 s on 4 vCPUs (Intel Xeon).", "r²SCAN single point (15 atoms, 288 k-points): 9 s on 16 vCPUs (Intel Xeon).", "r²SCAN single point with band energies (15 atoms, 135 k-points, bands at 74 k-points): 25 s on 16 vCPUs (Intel Xeon).", "Together these used 96 vCPU-minutes."]}}